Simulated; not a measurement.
{"formula": "V2S3", "space_group": "C2/c", "property": "magnetic ground state among collinear orders", "method": {"name": "r²SCAN", "program": "dft", "known_error": "On metals of V to Ni other than oxides and halides in our tests, it told rightly whether a magnet has a net moment or is an antiferromagnet in 82 of 96, made strong magnets' net moments 14% too large on average, and gave moments to 13 of 22 that have no magnetic order. Its competing phases and elements may have used any of our builds. Put on one zero, their energies agreed within 0.13 meV per atom in nine of ten, but about one magnetic run in fifty ended in another state."}, "notes": ["The moments are spins alone, and a site's is that within a sphere whose radius is about 0.4 of its atom's shortest bond.", "A label such as S1 counts that element's sites, in the structure's order.", "The polarisation is averaged over about 0.1 eV.", "Without a U, r²SCAN can turn an insulating sulfide or selenide with moments into a metal, as r²SCAN did GaV₄S₈ in our tests, though most such metals had no gap in HSE06 either.", "r²SCAN can give a metal moments that are too large, or that the real one lacks, and can choose the wrong order.", "r²SCAN's large moments on V made several metals' volumes over 5% too large in our tests."], "caution": "Some of these results are doubtful; see the notes after them.", "values": {"magnetic_order": "ferromagnetic", "kind_of_order_is_decided_in_this_method": true, "net_moment_μB_per_formula_unit": 4.0, "magnetisation_T": 0.54, "site_moments_μB": {"V": 1.78, "S1": -0.09, "S2": -0.12}, "spin_polarisation_at_fermi_level_percent": 100, "whole_band_gap_of_the_insulating_spin_eV": 1.07, "list_of_orders_from_another_structure_or_filling": [{"order": "parallel spins", "energy_meV_per_magnetic_atom": 0}, {"order": "spins opposed in none of the V–V pairs at 2.96 Å, 2/3 at 3.49 Å and 2/3 at 4.43 Å", "energy_meV_per_magnetic_atom": 13.5}, {"order": "spins opposed in none of the V–V pairs at 2.96 Å, 1/3 at 3.49 Å and 1/3 at 4.43 Å", "energy_meV_per_magnetic_atom": 24}, {"order": "spins opposed in none of the V–V pairs at 2.96 Å, all at 3.49 Å and all at 4.43 Å", "energy_meV_per_magnetic_atom": 31}, {"order": "spins opposed in all of the V–V pairs at 2.96 Å, all at 3.49 Å and none at 4.43 Å", "energy_meV_per_magnetic_atom": 40}]}, "structure": {"cell": {"a": 10.22, "b": 6.166, "c": 6.362, "beta": 120.99}, "sites": [["V", "8f", 0.1023, 0.2447, 0.0212], ["S", "4e", 0, 0.0679, 0.25], ["S", "8f", 0.1551, 0.4075, 0.7284]], "relaxed_in": "r²SCAN", "starting_structure": "a calculated one from the Open Quantum Materials Database"}, "ground_state": {"method": "r²SCAN", "program": "dft", "energy_above_hull_meV_per_atom": 28}, "notes_on_the_results": {"notes": ["By their coarse meshes of k-points, the list's energies can be several meV off.", "The runs in the list of orders had another structure, spin state or filling of the orbitals than the ground state, so their energies don't measure the coupling of its spins.", "The crystal's relaxation began in space group R-3c with 10 atoms in the primitive cell, and didn't keep that symmetry.", "Another structure of this formula, one from Alexandria in space group P2_1/m, lies 10 meV per atom below the crystal.", "This is the lowest state found from 12 collinear starts. The list's distances and energies, per V, are from rougher runs with fewer k-points, on the structure to which parallel spins first relaxed. With the two compared states relaxed and with the full k-points, the best other state lies 39 meV per V higher. The list leaves out further states, from +33 up.", "Parallel spins gain 42 meV per V by a distortion that changes the crystal's symmetry, to which an opposed order led, and the comparison allows for that.", "It is a half-metal, with its gap in the minority spin."]}}